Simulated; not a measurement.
{"formula": "BaTiO3", "space_group": "P4mm", "property": "a dopant's or impurity's charge states, levels and formation energy", "of": {"defect": "Pd on Ba's site"}, "series": ["Guests on Ba's site in BaTiO3 (P4mm)", "Pd on Ba's site in different crystals"], "results": {"r²SCAN": {"method": {"name": "r²SCAN supercell at one k-point, searched from several starting structures in PBEsol, corrected for its size, and set against HSE06's band edges, with the energies of the states that are stable or nearly so from a larger supercell of 130 atoms", "program": "VASP 6.6.1 for the supercells and the alignment of the band edges, and our DFT code for the host's permittivities, gap in HSE06 and competing phases, with our own scripts for the search, the relaxations and the size correction", "known_error": "As it's run here, against 33 measured levels of 4d and 5d metals on a site (21 in Si or Ge), this method was 0.18 eV off on average, or 14% of the gap (35% at worst), and mostly too high, where guessing mid-gap is 26% off. Any that it didn't find in the gap (5) count as at its edge. That passed our mark. The tests of the method as it's run here weren't blind: the calculation, and our rules for which values count, were refined after results on those cases had been seen, though nothing was fitted to them. Formation energies were checked only for 8 interstitial 3d metals in Si, and were 0.43 eV (16%) from measured ones on average, and mostly too low.", "formation_energies": "They are VASP's, all raised by 0.01 eV, which is our DFT code's difference from it on single points at a charge of 0, each with its own elements. That is because VASP's PAW files here are lighter. At a charge of −2 the shifted energy still lies about 0.16 eV below our DFT code's."}, "values": {"host_band_gap_in_HSE06_eV": 3.31, "stable_charges": [2, 1, 0, -1, -2], "transition_levels": [{"charges": "+2/+1", "above_valence_band_eV": 0.84, "below_conduction_band_eV": 2.46}, {"charges": "+1/0", "above_valence_band_eV": 1.11, "below_conduction_band_eV": 2.2}, {"charges": "0/-1", "above_valence_band_eV": 2.69, "below_conduction_band_eV": 0.62}, {"charges": "-1/-2", "above_valence_band_eV": 2.83, "below_conduction_band_eV": 0.48}], "formation_energy_with_fermi_level_at_valence_band_top_eV": {"+2": -0.35, "+1": 0.49, "0": 1.6, "-1": 4.29, "-2": 7.12}, "formation_energy_with_fermi_level_in_mid_gap_eV": 1.6, "growth_for_these_energies": {"favours_the_defect": "most", "chemical_potentials_from_elements_at_0_K_eV": {"Pd": -0.08, "Ba": -5.78}, "in_equilibrium_with": ["solid PdO from the Materials Project", "solid Ba₄Ti₁₃O₃₀ from the Materials Project"]}, "unpaired_electrons": {"+2": 0, "+1": 1, "0": 0, "-1": 1, "-2": 0}, "capture_of_a_carrier": {"charge_before": 1, "captures": "electron", "zero_phonon_line_eV": 2.2, "relaxation_energy_eV": 0.94, "mean_phonon_energy_meV": 61, "huang_rhys_factor": 15.5, "classical_barrier_to_nonradiative_capture_eV": 0.42, "emission_peak_if_radiative_eV": 1.25, "emission_width_at_300_K_eV": 0.62}}, "bader_charges": {"method": "Bader's partition of r²SCAN's density in our DFT code, on VASP's structures and spins, in units of e. They are usually much smaller than formal charges.", "by_the_cell's_charge": {"+2": {"guest": 1.39, "atom_that_it_replaces": 1.57, "nearest_neighbours": [{"element": "O", "count": 5, "mean_charge": -1.11, "in_the_perfect_crystal": -1.29}]}, "+1": {"guest": 1.13, "atom_that_it_replaces": 1.57, "nearest_neighbours": [{"element": "O", "count": 4, "mean_charge": -1.15, "in_the_perfect_crystal": -1.3}]}, "0": {"guest": 0.83, "atom_that_it_replaces": 1.57, "nearest_neighbours": [{"element": "O", "count": 4, "mean_charge": -1.21, "in_the_perfect_crystal": -1.3}]}, "−1": {"guest": 0.65, "atom_that_it_replaces": 1.57, "nearest_neighbours": [{"element": "O", "count": 5, "mean_charge": -1.25, "in_the_perfect_crystal": -1.29}]}, "−2": {"guest": 0.28, "atom_that_it_replaces": 1.57, "nearest_neighbours": [{"element": "Ti", "count": 4, "mean_charge": 2.26, "in_the_perfect_crystal": 2.3}, {"element": "O", "count": 8, "mean_charge": -1.27, "in_the_perfect_crystal": -1.29}]}}}, "second_code": {"method": "Our DFT code repeated the stable states in r²SCAN as single points on VASP's structures and spins, with its own PAW files and its own energies of the elements. It then searched each for a lower electronic state, with the spin free and the atoms held. The structures, the band edges, any change in a larger supercell and any hydrogen-like estimate are taken from the first calculation, so those aren't checked.", "levels_above_valence_band": {"(+2/+1)": {"VASP_eV": 0.84, "dft_eV": 0.8, "difference_as_percent_of_the_gap": -1.3}, "(+1/0)": {"VASP_eV": 1.11, "dft_eV": 1.14, "difference_as_percent_of_the_gap": 0.9}, "(0/−1)": {"VASP_eV": 2.69, "dft_eV": 2.78, "difference_as_percent_of_the_gap": 2.7}, "(−1/−2)": {"VASP_eV": 2.83, "dft_eV": 2.9, "difference_as_percent_of_the_gap": 2.2}}, "formation_energy_from_the_elements_in_mid_gap": {"VASP_eV": 7.3, "dft_eV": 7.3, "difference_as_percent": 0.1}, "search_by_charge": {"+2": "It found no state more than 0.05 eV lower.", "+1": "It found no state more than 0.05 eV lower.", "0": "It found no state more than 0.05 eV lower.", "−1": "It found no state more than 0.05 eV lower.", "−2": "It found no state more than 0.05 eV lower."}}, "g0w0": {"method": "Our DFT code ran G₀W₀ from r²SCAN, without spin–orbit coupling, on the host's own cell, with a k-mesh of 4×4×4, and on the defect's closed shells, with the supercell's 60 sites and one k-point. A closed shell's quasiparticle gives the level with the atoms held, and our own code corrects that for the cell's size, taking its charge as a point. VASP's energy of the relaxation that follows is added where an electron leaves, and subtracted where one arrives. A level that takes several electrons at once is the mean of its steps. These levels weren't converged in the cell's size or checked against measurements, and a d or f level can depend strongly on the functional from which G₀W₀ starts.", "host's_gap_eV": 3.32, "levels": {"(+2/+1)": {"r²SCAN's_level_as_percent_of_HSE06's_gap": 26, "G₀W₀'s_level_above_its_valence_band_eV": 0.52, "as_percent_of_its_gap": 16, "steps": [{"from_charge": 2, "to_charge": 1, "G₀W₀'s_level_with_the_atoms_held_eV": 1.81, "r²SCAN's_relaxation_energy_eV": 1.2, "change_in_a_larger_supercell_eV": -0.1}]}, "(+1/0)": {"r²SCAN's_level_as_percent_of_HSE06's_gap": 34, "G₀W₀'s_level_above_its_valence_band_eV": 0.77, "as_percent_of_its_gap": 23, "steps": [{"from_charge": 0, "to_charge": 1, "G₀W₀'s_level_with_the_atoms_held_eV": 0.01, "r²SCAN's_relaxation_energy_eV": 0.68, "change_in_a_larger_supercell_eV": 0.07}]}, "(−1/−2)": {"r²SCAN's_level_as_percent_of_HSE06's_gap": 86, "doubt": "Our DFT code warned of this quasiparticle, or it mixes several of r²SCAN's orbitals.", "G₀W₀'s_level_above_its_valence_band_eV": 3.28, "as_percent_of_its_gap": 99, "steps": [{"from_charge": -2, "to_charge": -1, "G₀W₀'s_level_with_the_atoms_held_eV": 2.35, "r²SCAN's_relaxation_energy_eV": 1.0, "doubt": "Relaxed from its copy nearest the initial structure, the final state lies 0.05 eV higher in this supercell, so the relaxation energy is unsure by at least that difference.", "change_in_a_larger_supercell_eV": -0.08}]}}}}, "HSE06": {"method": {"name": "HSE06 supercell at one k-point, with the atoms relaxed from where r²SCAN left them after a search in PBEsol, and corrected for its size, with r²SCAN's changes of energy in a larger supercell of 130 atoms", "program": "Our DFT code, after the semilocal runs in VASP 6.6.1, with our own scripts for the search, the relaxations and the size correction", "known_error": "As it's run here, against 33 measured levels of 4d and 5d metals on a site (21 in Si or Ge), this method was 0.12 eV off on average, or 10% of the gap (32% at worst), and mostly too high, where guessing mid-gap is 26% off. Any that it didn't find in the gap (6) count as at its edge. That passed our mark. The tests of the method as it's run here weren't blind: the calculation, and our rules for which values count, were refined after results on those cases had been seen, though nothing was fitted to them."}, "values": {"host_band_gap_eV": 3.35, "stable_charges": [2, 1, 0, -1, -2], "transition_levels": [{"charges": "+2/+1", "above_valence_band_eV": 0.37, "below_conduction_band_eV": 2.98}, {"charges": "+1/0", "above_valence_band_eV": 0.92, "below_conduction_band_eV": 2.43}, {"charges": "0/-1", "above_valence_band_eV": 2.78, "below_conduction_band_eV": 0.57}, {"charges": "-1/-2", "above_valence_band_eV": 3.19, "below_conduction_band_eV": 0.16}], "capture_of_a_carrier": {"charge_before": 1, "captures": "electron", "zero_phonon_line_eV": 2.43, "relaxation_energy_eV": 1.07, "mean_phonon_energy_meV": 66, "huang_rhys_factor": 16.1, "classical_barrier_to_nonradiative_capture_eV": 0.43, "emission_peak_if_radiative_eV": 1.36, "emission_width_at_300_K_eV": 0.68}}}, "DD-RSH-CAM": {"method": {"name": "DD-RSH-CAM supercell at one k-point, with the atoms relaxed from where r²SCAN left them after a search in PBEsol, and corrected for its size, with r²SCAN's changes of energy in a larger supercell of 130 atoms", "program": "Our DFT code, after the semilocal runs in VASP 6.6.1, with our own scripts for the search, the relaxations and the size correction", "known_error": "As it's run here, against 31 measured levels of 4d and 5d metals on a site (21 in Si or Ge), this method was 0.17 eV off on average, or 13% of the gap (32% at worst), and mostly too high, where guessing mid-gap is 25% off. Any that it didn't find in the gap (6) count as at its edge. That passed our mark. It gave no value for 2 more. The tests of the method as it's run here weren't blind: the calculation, and our rules for which values count, were refined after results on those cases had been seen, though nothing was fitted to them."}, "values": {"host_band_gap_eV": 4.31, "stable_charges": [2, 1, 0, -1, -2], "transition_levels": [{"charges": "+2/+1", "above_valence_band_eV": 0.58, "below_conduction_band_eV": 3.74}, {"charges": "+1/0", "above_valence_band_eV": 1.36, "below_conduction_band_eV": 2.96}, {"charges": "0/-1", "above_valence_band_eV": 3.1, "below_conduction_band_eV": 1.21}, {"charges": "-1/-2", "above_valence_band_eV": 3.98, "below_conduction_band_eV": 0.33}], "capture_of_a_carrier": {"charge_before": 1, "captures": "electron", "zero_phonon_line_eV": 2.96, "relaxation_energy_eV": 1.13, "mean_phonon_energy_meV": 70, "huang_rhys_factor": 16.1, "classical_barrier_to_nonradiative_capture_eV": 0.74, "emission_peak_if_radiative_eV": 1.83, "emission_width_at_300_K_eV": 0.71}}}}, "agreement": "The functionals r²SCAN, HSE06 and DD-RSH-CAM agree that this defect can turn positive (a donor level) or negative (an acceptor level), and that it is stable at a charge of +2, +1, 0, −1 and −2. A level counts here however deep it is, and needn't dope the crystal. Of the levels that can be compared, (+2/+1) differs most: r²SCAN, HSE06 and DD-RSH-CAM put it 25%, 11% and 13% of the way up their gaps, and differ by 14% of the gap. These results aren't independent: the hybrids start from r²SCAN's structures and spins, or from each other's, and try no other charge, and r²SCAN takes HSE06's band edges.", "formation_energy_from_the_elements_in_mid_gap": {"about": "The guest comes from its element at 0 K, and any atom that it replaces returns to its own, so no compound limits their chemical potentials. The Fermi level is in the middle of HSE06's gap, and each method has its own lowest charge there. The elements have r²SCAN's structures and magnetic orders in each method, but for weak moments and moves worth under 0.05 eV, and any change that r²SCAN found in a larger supercell is added in each. Unless it's noted otherwise, the r²SCAN and rev-vdW-DF2 values are VASP's, shifted by our DFT code's difference from it on single points in r²SCAN. The HSE06 value comes from the same code and supercells as its levels, with no dispersion forces. The rev-vdW-DF2 value comes from single points in VASP on r²SCAN's structures and spins, at each charge within 0.5 eV of the lowest in r²SCAN. HSE06's and rev-vdW-DF2's formation energies haven't been checked against measurements. HSE06's value rests on elemental Pd, and a hybrid is poorly suited to a metal with partly filled d bands.", "r²SCAN": {"program": "VASP, shifted towards our DFT code", "charge": 0, "energy_eV": 7.3}, "HSE06": {"program": "our DFT code", "charge": 0, "energy_eV": 6.54, "by_charge_with_fermi_level_at_valence_band_top_eV": {"+2": 5.25, "+1": 5.62, "0": 6.54, "−1": 9.31, "−2": 12.51}}, "rev-vdW-DF2": {"program": "VASP, shifted towards our DFT code", "charge": 0, "energy_eV": 7.38}, "agreement": {"on_the_sign": "they agree", "spread_eV": 0.84, "spread_as_percent_of_the_mean_size": 12}}, "explaining_quantities": {"about": "These are for the first supercell, and the charges that came out stable, except those whose energy is only an estimate. Each functional relaxes from the last one's structure, and stops once it's predicted to gain under 8 meV more (16 in r²SCAN, after its first step), so distances may be a few hundredths of an Å off its own minimum, or still the last one's. One k-point can split bonds that should be equal, by as much as 6% for a soft centre in a narrow gap, and so a splitting of that size doesn't show a real distortion. A guest's move off its site may be false too. Orbitals are Kohn–Sham ones at the supercell's one k-point, which misses the band edges, and count from that functional's own valence-band top with no correction for the cell's charge, so they aren't transition levels. The nearest atoms needn't all be bonded.", "host_band_edges_on_r²SCAN's_structure_with_the_mean_potentials_aligned": {"r²SCAN": {"valence_band_top_eV": 0.0, "conduction_band_bottom_eV": 2.18}, "HSE06": {"valence_band_top_eV": -0.72, "conduction_band_bottom_eV": 2.58}}, "r²SCAN": {"moments_and_shares": "within VASP's atomic spheres", "nearest_atoms_of_the_replaced_atom_Å": {"O": [2.8, 2.8, 2.81, 2.81, 2.81, 2.81, 2.81, 2.81, 2.91, 2.91, 2.92, 2.92]}, "by_charge": {"+2": {"nearest_atoms_Å": {"O": [1.9, 2.06, 2.08, 2.1, 2.11, 3.13, 3.23, 3.46, 3.47], "Ti": [2.92, 2.92], "Ba": [3.42]}, "guest_off_its_site_Å": 1.0, "largest_move_of_a_host_atom_Å": 0.43, "the_cell's_moment_μB": 0, "highest_filled_orbital": {"eV": -0.36, "percent_on_the_guest": 0}, "lowest_empty_orbital": {"eV": 0.78, "percent_on_the_guest": 52}}, "+1": {"nearest_atoms_Å": {"O": [1.94, 1.96, 2.05, 2.05, 3.18, 3.19, 3.2], "Ba": [3.0], "Ti": [3.03, 3.04, 3.04, 3.06]}, "guest_off_its_site_Å": 1.28, "largest_move_of_a_host_atom_Å": 0.18, "the_cell's_moment_μB": 1, "moment_on_the_guest_μB": 0.54, "highest_filled_orbital": {"eV": -0.23, "percent_on_the_guest": 47}, "lowest_empty_orbital": {"eV": 0.45, "percent_on_the_guest": 59}}, "0": {"nearest_atoms_Å": {"O": [2.03, 2.03, 2.03, 2.04, 3.27, 3.29, 3.29], "Ba": [2.87], "Ti": [2.92, 2.96, 2.96, 2.97]}, "guest_off_its_site_Å": 1.48, "largest_move_of_a_host_atom_Å": 0.23, "the_cell's_moment_μB": 0, "highest_filled_orbital": {"eV": 0.28, "percent_on_the_guest": 64}, "lowest_empty_orbital": {"eV": 2.55, "percent_on_the_guest": 1}}, "-1": {"nearest_atoms_Å": {"O": [2.2, 2.53, 2.58, 2.62, 2.67, 2.9, 3.05, 3.12, 3.18, 3.28], "Ti": [3.09, 3.13]}, "guest_off_its_site_Å": 0.57, "largest_move_of_a_host_atom_Å": 0.12, "the_cell's_moment_μB": 1, "moment_on_the_guest_μB": 0.8, "highest_filled_orbital": {"eV": 1.42, "percent_on_the_guest": 84}, "lowest_empty_orbital": {"eV": 2.19, "percent_on_the_guest": 76}}, "-2": {"nearest_atoms_Å": {"O": [2.62, 2.63, 2.64, 2.65, 2.84, 2.85, 2.87, 2.87], "Ti": [3.07, 3.08, 3.12, 3.12]}, "guest_off_its_site_Å": 0.5, "largest_move_of_a_host_atom_Å": 0.09, "the_cell's_moment_μB": 0, "highest_filled_orbital": {"eV": 1.8, "percent_on_the_guest": 87}, "lowest_empty_orbital": {"eV": 2.6, "percent_on_the_guest": 4}}}}, "HSE06": {"moments_and_shares": "Hirshfeld's and Voronoi's, in our DFT code", "nearest_atoms_of_the_replaced_atom_Å": {"O": [2.78, 2.79, 2.79, 2.79, 2.81, 2.81, 2.82, 2.82, 2.93, 2.93, 2.93, 2.94]}, "by_charge": {"+2": {"nearest_atoms_Å": {"O": [1.86, 2.01, 2.03, 2.08, 2.1, 3.17, 3.27, 3.5], "Ti": [2.91, 2.92, 3.47], "Ba": [3.4]}, "guest_off_its_site_Å": 1.03, "largest_move_of_a_host_atom_Å": 0.48, "the_cell's_moment_μB": 0, "highest_filled_orbital": {"eV": -0.47, "percent_on_the_guest": 0}, "lowest_empty_orbital": {"eV": 2.03, "percent_on_the_guest": 48}}, "+1": {"nearest_atoms_Å": {"O": [1.92, 1.93, 2.02, 2.02, 3.24, 3.25, 3.26], "Ba": [2.99], "Ti": [3.02, 3.04, 3.04, 3.06]}, "guest_off_its_site_Å": 1.35, "largest_move_of_a_host_atom_Å": 0.23, "the_cell's_moment_μB": 1, "moment_on_the_guest_μB": 0.56, "highest_filled_orbital": {"eV": -0.39, "percent_on_the_guest": 25}, "lowest_empty_orbital": {"eV": 1.7, "percent_on_the_guest": 54}}, "0": {"nearest_atoms_Å": {"O": [2.01, 2.02, 2.02, 2.03, 3.31, 3.34, 3.34], "Ba": [2.88], "Ti": [2.92, 2.96, 2.96, 2.97]}, "guest_off_its_site_Å": 1.51, "largest_move_of_a_host_atom_Å": 0.28, "the_cell's_moment_μB": 0, "highest_filled_orbital": {"eV": 0.1, "percent_on_the_guest": 48}, "lowest_empty_orbital": {"eV": 3.8, "percent_on_the_guest": 0}}, "-1": {"nearest_atoms_Å": {"O": [2.17, 2.58, 2.6, 2.67, 2.68, 2.84, 3.09, 3.12, 3.13, 3.31], "Ti": [3.14, 3.15]}, "guest_off_its_site_Å": 0.55, "largest_move_of_a_host_atom_Å": 0.13, "the_cell's_moment_μB": 1, "moment_on_the_guest_μB": 0.83, "highest_filled_orbital": {"eV": 1.02, "percent_on_the_guest": 76}, "lowest_empty_orbital": {"eV": 3.86, "percent_on_the_guest": 59}}, "-2": {"nearest_atoms_Å": {"O": [2.65, 2.67, 2.67, 2.68, 2.86, 2.86, 2.89, 2.89], "Ti": [3.06, 3.07, 3.12, 3.12]}, "guest_off_its_site_Å": 0.49, "largest_move_of_a_host_atom_Å": 0.1, "the_cell's_moment_μB": 0, "highest_filled_orbital": {"eV": 2.02, "percent_on_the_guest": 84}, "lowest_empty_orbital": {"eV": 3.78, "percent_on_the_guest": 2}}}}, "DD-RSH-CAM": {"moments_and_shares": "Hirshfeld's and Voronoi's, in our DFT code", "nearest_atoms_of_the_replaced_atom_Å": {"O": [2.78, 2.79, 2.79, 2.79, 2.81, 2.81, 2.82, 2.82, 2.93, 2.93, 2.93, 2.94]}, "by_charge": {"+2": {"nearest_atoms_Å": {"O": [1.86, 1.99, 2.01, 2.07, 2.09, 3.2, 3.26, 3.53], "Ti": [2.89, 2.91, 3.45], "Ba": [3.37]}, "guest_off_its_site_Å": 1.06, "largest_move_of_a_host_atom_Å": 0.5, "the_cell's_moment_μB": 0, "highest_filled_orbital": {"eV": -0.5, "percent_on_the_guest": 0}, "lowest_empty_orbital": {"eV": 2.9, "percent_on_the_guest": 49}}, "+1": {"nearest_atoms_Å": {"O": [1.9, 1.92, 2.01, 2.01, 3.25, 3.27, 3.28], "Ba": [2.98], "Ti": [3.02, 3.03, 3.04, 3.05]}, "guest_off_its_site_Å": 1.37, "largest_move_of_a_host_atom_Å": 0.24, "the_cell's_moment_μB": 1, "moment_on_the_guest_μB": 0.59, "highest_filled_orbital": {"eV": -0.43, "percent_on_the_guest": 1}, "lowest_empty_orbital": {"eV": 2.74, "percent_on_the_guest": 55}}, "0": {"nearest_atoms_Å": {"O": [2.01, 2.01, 2.02, 2.02, 3.33, 3.36, 3.36], "Ba": [2.86], "Ti": [2.92, 2.95, 2.96, 2.97]}, "guest_off_its_site_Å": 1.53, "largest_move_of_a_host_atom_Å": 0.28, "the_cell's_moment_μB": 0, "highest_filled_orbital": {"eV": -0.06, "percent_on_the_guest": 40}, "lowest_empty_orbital": {"eV": 4.78, "percent_on_the_guest": 0}}, "-1": {"nearest_atoms_Å": {"O": [2.19, 2.59, 2.61, 2.69, 2.7, 2.83, 3.09, 3.12, 3.12, 3.3], "Ti": [3.15, 3.15]}, "guest_off_its_site_Å": 0.53, "largest_move_of_a_host_atom_Å": 0.13, "the_cell's_moment_μB": 1, "moment_on_the_guest_μB": 0.87, "highest_filled_orbital": {"eV": 0.83, "percent_on_the_guest": 74}, "lowest_empty_orbital": {"eV": 4.92, "percent_on_the_guest": 1}}, "-2": {"nearest_atoms_Å": {"O": [2.69, 2.7, 2.71, 2.73, 2.86, 2.87, 2.9, 2.91, 3.14], "Ti": [3.08, 3.09, 3.15]}, "guest_off_its_site_Å": 0.42, "largest_move_of_a_host_atom_Å": 0.11, "the_cell's_moment_μB": 0, "highest_filled_orbital": {"eV": 2.15, "percent_on_the_guest": 86}, "lowest_empty_orbital": {"eV": 4.75, "percent_on_the_guest": 2}}}}}, "structure": {"host": {"relaxed_in": "r²SCAN", "relaxed_by": "our DFT code", "cell": {"a": 3.972, "c": 4.113}, "sites": [["Ba", "1a", 0, 0, 0], ["Ti", "1b", 0.5, 0.5, 0.4818], ["O", "1b", 0.5, 0.5, 0.0394], ["O", "2c", 0.5, 0, 0.5223]], "starting_structure": "a measured one from the Crystallography Open Database"}, "defect_in_r²SCAN": {"supercell_vectors_Å": [[-3.972, -7.944, -4.113], [3.972, -7.944, 4.113], [-7.944, 3.972, 4.113]], "the_16_nearest_atoms_from_the_guest_by_charge_Å": {"+2": [["O", 0.01, -1.37, -1.32], ["O", -1.6, 0.65, -1.13], ["O", 1.62, 0.66, -1.13], ["O", -1.62, -1.08, 0.79], ["O", 1.63, -1.09, 0.78], ["Ti", -2.11, -1.37, -1.49], ["Ti", 2.11, -1.36, -1.5], ["O", 0.01, 2.84, -1.32], ["O", 0.03, -1.24, 2.98], ["Ba", -0.02, -3.34, 0.71], ["O", 1.98, 2.73, 0.79], ["O", -1.99, 2.73, 0.81], ["Ti", 1.87, -1.17, 2.75], ["Ba", 0.0, 0.73, -3.48], ["O", 2.01, 0.75, 2.85], ["O", -2.0, 0.78, 2.87]], "+1": [["O", -1.86, 0.01, -0.57], ["O", 1.87, 0.0, -0.56], ["O", 0.0, -1.97, -0.54], ["O", 0.0, 1.98, -0.52], ["Ba", 0.01, 0.02, -3.0], ["Ti", 2.03, 2.1, -0.79], ["Ti", 2.06, -2.09, -0.8], ["Ti", -2.04, -2.1, -0.82], ["Ti", -2.06, 2.11, -0.81], ["O", -2.02, -2.02, 1.38], ["O", 2.02, -2.02, 1.41], ["O", 2.03, 2.03, 1.41], ["O", -2.04, 2.03, 1.42], ["O", 1.96, 1.99, -2.6], ["O", 1.97, -1.96, -2.63], ["O", -1.96, 1.97, -2.64]], "0": [["O", -1.99, 0.0, -0.38], ["O", 0.0, -2.0, -0.38], ["O", 0.0, 2.0, -0.37], ["O", 2.01, 0.0, -0.37], ["Ba", 0.0, 0.01, -2.87], ["Ti", 2.02, 2.02, -0.59], ["Ti", 2.05, -2.05, -0.61], ["Ti", -2.04, -2.05, -0.62], ["Ti", -2.06, 2.05, -0.62], ["O", -2.03, -2.03, 1.58], ["O", 2.03, 2.03, 1.61], ["O", 2.02, -2.04, 1.61], ["O", -2.04, 2.03, 1.61], ["O", 1.96, 1.97, -2.42], ["O", 1.97, -1.96, -2.44], ["O", -1.97, 1.96, -2.46]], "-1": [["O", -1.55, 0.03, -1.55], ["O", -1.55, -1.93, 0.54], ["O", 0.41, 2.01, -1.56], ["O", 0.42, -2.0, -1.64], ["O", -1.63, 2.05, 0.55], ["O", 2.41, 0.03, -1.6], ["O", -1.61, 0.04, 2.59], ["Ti", -1.63, -2.0, -1.71], ["O", 2.37, -1.96, 0.53], ["Ti", -1.64, 2.05, -1.7], ["O", 2.39, 2.02, 0.54], ["O", 0.41, -1.97, 2.59], ["O", 0.41, 2.04, 2.57], ["Ti", 2.31, -1.93, -1.7], ["Ti", -1.6, -1.94, 2.38], ["Ti", 2.3, 1.98, -1.67]], "-2": [["O", 2.01, 0.0, 1.68], ["O", -0.03, 2.03, 1.68], ["O", -0.03, -2.03, 1.68], ["O", -2.05, 0.0, 1.69], ["O", 1.97, 2.0, -0.4], ["O", 1.98, -2.01, -0.4], ["O", -2.02, -2.0, -0.39], ["O", -2.02, 2.0, -0.39], ["Ti", 1.9, -1.95, 1.43], ["Ti", 1.9, 1.94, 1.43], ["Ti", -1.98, 1.94, 1.44], ["Ti", -1.98, -1.94, 1.44], ["O", 1.99, 0.0, -2.52], ["O", -0.03, 2.02, -2.53], ["O", -0.02, -2.02, -2.54], ["O", -2.04, 0.0, -2.53]]}}}, "notes": {"on all the methods": ["By its imaginary polar vibration the perfect crystal would distort at 0 K, and these numbers are for the undistorted form.", "Charges from +2 to −2 were calculated, in a supercell of 60 atoms whose images lie 9.8 Å apart. There, at one mean-value k-point, away from Γ, VASP relaxed 102 defect structures with PBEsol, and then, with r²SCAN, the best at each charge that the defect held. A relaxation stops, often at its first step in the second functional, once it is predicted to gain under 4 meV more in the first or 8 meV in the second (16 after its first step), and that gain is counted. One that runs out of steps may have up to 50 meV left. The size correction (after Kumagai and Oba) uses a static permittivity taken as 21 to over 200 by axis. In our DFT code's perturbation theory with r²SCAN a polar vibration is imaginary, at 130i cm⁻¹, so the crystal has no static permittivity of its own, and that vibration is taken as real and very soft. Of the structures in PBEsol, 60 began from random distortions, at charges of +2, +1, 0, −1 and −2, and one of these came to no usable end. Where PBEsol left other forms near the best there, the lowest few were relaxed in r²SCAN too. Last, five in PBEsol began from the best structure of a nearby charge. That stage, with its finds carried to nearby charges, lowered the first supercell's own state by 0.21 eV at −1. Since the first supercell's size can decide between close structures, one more of them, at a charge of −2, was relaxed in r²SCAN in a larger one too. No clearly lower state came of that.", "An electron that might trap itself beside it wasn't sought.", "Only the nearest neighbours are listed, so longer bonds may be left out.", "Every value leaves out spin–orbit coupling, which in r²SCAN hardly changes the host's gap.", "The host was relaxed with its symmetry kept. On a coarser k-mesh that both codes took, VASP's gap with the supercell's PAW files differs from our DFT code's in HSE06 by −0.095 eV (−2.9%), and in DD-RSH-CAM by −0.104 eV (−2.4%). The conduction-band bottom is set by our DFT code's gap, so depths below it from VASP's cells would change by as much against VASP's own.", "DD-RSH-CAM's share of exact exchange comes from the electronic permittivity in r²SCAN, and wasn't made self-consistent. Fitted to the screening in the random-phase approximation on r²SCAN's bands, its inverse range is 1.45 Å⁻¹.", "The search can still miss a lower structure. In 91 settled defects of a random sample, twelve further random starting structures at each charge that they held lowered the least energy at some Fermi level by over 0.1 eV in 11, in r²SCAN's first supercell. The median of those falls was 0.4 eV (17% of the gap), and the largest 1.9 eV. Counting unstable charges too, 27 of 424 states fell by over 0.1 eV. This record's values include no such further random structures.", "At a charge of −1, the stage with random starts replaced the search's earlier state, for a gain of under 0.5 eV. That earlier state didn't go on to any larger supercell or hybrid, where it could be the lower. ", "To scale any error here, 0.1 eV is 3% of this crystal's gap in HSE06. The tests and other runs of ours that the methods' notes cite mostly used earlier builds of the programs."], "on r²SCAN": ["Aligned by the mean electrostatic potential, HSE06's valence-band top lies 0.73 eV below r²SCAN's, and its conduction-band bottom 0.40 eV above r²SCAN's, whose gap is 2.18 eV with the supercell's settings. Unless it is said below, a deep level stays put while those edges move, so its depth changes by that edge's shift.", "With r²SCAN, VASP also relaxed the states that are stable or nearly so in a larger supercell, of 130 atoms whose images lie 12.6 Å apart, and corrected them likewise. That changed their energies by +0.01 eV at +2, −0.09 eV at +1, −0.01 eV at 0, +0.03 eV at −1 and −0.05 eV at −2. The results include those changes, while the structures and the relaxation that follows a capture are the first cell's. Any other charge takes the change of the nearest one that was repeated. Counting from the valence-band top, the first cell alone gave (+2/+1) at 0.94 eV; (+1/0) at 1.03 eV; (0/−1) at 2.65 eV; (−1/−2) at 2.91 eV.", "At a charge of 0, it has 4 O at 2.03 Å, where Ba had 12 O at 2.79 to 2.93 Å (of which 8 O are now 3.27 to 4.15 Å away), and lies 1.5 Å off the site. At a charge of −1, with one unpaired electron and 80% of the atoms' spin on one Pd, it has 7 O at 2.20 to 3.05 Å, where Ba had 12 O at 2.79 to 2.93 Å (of which 5 O are now 3.12 to 3.52 Å away), and lies 0.6 Å off the site. At a charge of +1, with one unpaired electron and 53% of the atoms' spin on one Pd, it has 4 O at 1.94 to 2.05 Å, where Ba had 12 O at 2.79 to 2.93 Å (of which 8 O are now 3.18 to 3.98 Å away), and lies 1.3 Å off the site. At a charge of +2, it has 5 O at 1.90 to 2.11 Å, where Ba had 12 O at 2.79 to 2.93 Å (of which 7 O are now 3.13 to 3.94 Å away), and lies 1.0 Å off the site. At a charge of −2, it has 8 O at 2.62 to 2.87 Å and 4 Ti at 3.07 to 3.12 Å, where Ba had 12 O at 2.79 to 2.93 Å (of which 4 O are now 3.21 to 3.25 Å away), and lies 0.5 Å off the site.", "At a charge of +1 the defect can capture an electron from the conduction-band bottom, which frees 2.20 eV. The atoms then move, by 2.4 amu^½ Å in mass-weighted distance, and give 0.94 eV to phonons, so the emission peaks at 1.25 eV. Of that relaxation, 0.37 eV is the correction for the cell's size, mostly for the ions' polarisation beyond it. The motion and its forces are only those within the cell. By the forces that set off that motion, the phonons' mean energy is 61 meV, and so the Huang–Rhys factor is 15. That makes the band 0.57 eV wide at half its height in the cold, and 0.62 eV at 300 K. The two states' parabolas cross 0.42 eV up, which is the classical barrier to capture without light. Any error in HSE06's gap passes into these energies. Stiff modes rule the phonons' mean energy, so the Huang–Rhys factor is a lower bound. This isn't the light of a transition within Pd's own d or f shells, which wasn't calculated. In our tests of an earlier version of this method in GaN, emission peaks were 0.15 to 0.9 eV too low, or 4 to 26% of its gap.", "Where Pd has a partly filled d or f shell, its levels are less sure, since r²SCAN misplaces such a shell.", "O₂ is taken as no richer than at 1000 K and 1 bar, and all else is at 0 K. With the Fermi level less than 0.17 eV above the valence-band top its energy is below zero, so it would form until it had pushed the Fermi level back.", "The charge −1 is stable by only 0.07 eV, which is within this method's error, so it may not be stable at all. In such a compound of Ti, HSE06's gap may be too wide as well as too narrow, and the levels' depths err with it. The edges' error also passes into the formation energies of charged states, and of those with a shallow or localised carrier.", "The chemical potentials rest on energies at 0 K in r²SCAN, by our DFT code, of the elements, the host and any competing phases, each relaxed within its symmetry and searched for lower magnetic states in small cells. Those phases were picked from lists of known and predicted crystals by earlier calculations and learned potentials' estimates, so one may have been missed. Unmeasured cells that seem to be only the host with a little of the guest weren't counted.", "The formation energy depends only on the difference between the two chemical potentials, and other pairs may give the same."], "on HSE06": ["Our DFT code then relaxed the perfect cell and five of the defect's structures in HSE06, on the same lattice. The perfect cell's atoms moved by up to 0.03 Å, which gained 0.16 eV, and the defect's structures were given the same moves beforehand. The valence-band top and the gap of 3.35 eV are HSE06's by our DFT code for the crystal's own cell, whose atoms were relaxed likewise, but on a k-mesh and with its symmetry kept. That widened the gap by 0.04 eV.", "At each structure's end our DFT code searched for a lower electronic state, with the net spin free. The atoms were held in that search, so it can miss a state that is lower only once they have moved. For the states that count it found none more than 0.03 eV lower.", "With r²SCAN, VASP also relaxed the states that are stable or nearly so in a larger supercell, of 130 atoms whose images lie 12.6 Å apart, and corrected them likewise. That changed their energies by +0.01 eV at +2, −0.09 eV at +1, −0.01 eV at 0, +0.03 eV at −1 and −0.05 eV at −2. HSE06 wasn't run in that cell, and its energies at those charges are given the same changes. Any other charge takes the change of the nearest one that was repeated.", "As the Fermi level rises through the gap, the defect's charge goes from +2 to +1, then 0, then −1, then −2. (+2/+1) lies 0.37 eV above the valence-band top and 2.98 eV below the conduction-band bottom. (+1/0) lies 0.92 eV above the valence-band top and 2.43 eV below the conduction-band bottom. (0/−1) lies 2.78 eV above the valence-band top and 0.57 eV below the conduction-band bottom. (−1/−2) lies 3.19 eV above the valence-band top and 0.16 eV below the conduction-band bottom.", "Counting from the valence-band top, the study from r²SCAN's energies, in HSE06's gap of 3.31 eV on r²SCAN's structure, has (+2/+1) at 0.84 eV; (+1/0) at 1.11 eV; (0/−1) at 2.69 eV; (−1/−2) at 2.83 eV.", "At a charge of 0, it has 4 O at 2.02 Å, where Ba had 12 O at 2.78 to 2.94 Å (of which 8 O are now 3.31 to 4.19 Å away), and lies 1.5 Å off the site. At a charge of +1, with one unpaired electron and 55% of the atoms' spin on one Pd, it has 4 O at 1.92 to 2.02 Å, where Ba had 12 O at 2.78 to 2.94 Å (of which 8 O are now 3.24 to 4.05 Å away), and lies 1.3 Å off the site. At a charge of −1, with one unpaired electron and 83% of the atoms' spin on one Pd, it has 7 O at 2.17 to 3.09 Å, where Ba had 12 O at 2.78 to 2.94 Å (of which 5 O are now 3.12 to 3.51 Å away), and lies 0.6 Å off the site. At a charge of +2, it has 5 O at 1.86 to 2.10 Å, where Ba had 12 O at 2.78 to 2.94 Å (of which 7 O are now 3.17 to 4.00 Å away), and lies 1.0 Å off the site. At a charge of −2, it has 11 O at 2.65 to 3.23 Å and 4 Ti at 3.06 to 3.12 Å, where Ba had 12 O at 2.78 to 2.94 Å (of which 1 O is now 3.24 Å away), and lies 0.5 Å off the site.", "The defect's own relaxation in HSE06 gained 0.17 eV at +2, 0.07 eV at +1, 0.03 eV at 0, 0.06 eV at −1 and 0.05 eV at −2.", "At a charge of +1 the defect can capture an electron from the conduction-band bottom, which frees 2.43 eV. The atoms then move, by 2.3 amu^½ Å in mass-weighted distance, and give 1.07 eV to phonons, so the emission peaks at 1.36 eV. Of that relaxation, 0.40 eV is the correction for the cell's size, mostly for the ions' polarisation beyond it. The motion and its forces are only those within the cell. By the forces that set off that motion, the phonons' mean energy is 66 meV, and so the Huang–Rhys factor is 16. That makes the band 0.63 eV wide at half its height in the cold, and 0.68 eV at 300 K. The two states' parabolas cross 0.43 eV up, which is the classical barrier to capture without light. Any error in HSE06's gap passes into these energies. Stiff modes rule the phonons' mean energy, so the Huang–Rhys factor is a lower bound. This isn't the light of a transition within Pd's own d or f shells, which wasn't calculated. This hybrid's light, as it's calculated here, wasn't checked against measurement.", "Where Pd has a partly filled d or f shell, its levels are less sure, since its starting structures and spins come from semilocal functionals, and a hybrid too can misplace such a shell. That near the conduction-band bottom, and at so high a charge, (−1/−2) may not lie in the gap at all, given the error of the correction for the cell's size.", "In such a compound of Ti, HSE06's gap may be too wide as well as too narrow, and the levels' depths err with it."], "on DD-RSH-CAM": ["Our DFT code then relaxed the perfect cell and five of the defect's structures in DD-RSH-CAM, on the same lattice. The perfect cell's atoms moved by up to 0.04 Å, which gained 0.24 eV, and the defect's structures were given the same moves beforehand. The valence-band top and the gap of 4.31 eV are DD-RSH-CAM's by our DFT code for the crystal's own cell, whose atoms were relaxed likewise, but on a k-mesh and with its symmetry kept. That widened the gap by 0.05 eV. DD-RSH-CAM's share of exact exchange falls from 100% at short range to 18% at long range, which is the inverse of the crystal's electronic permittivity, and is half way between at 0.3 Å. Where a band edge is made of d levels whose shell isn't full, DD-RSH-CAM's gap can be far too wide: by 1 to 3 eV in the monoxides from MnO to NiO (Liu et al., 2020, J. Phys.: Condens. Matter 32, 015502). In our tests it is 0.7 eV too wide in TiO₂, whose shell is empty, and in LiCoO₂, whose cobalt has no moment, it is 6.5 eV where HSE06 gives 4.2.", "At each structure's end our DFT code searched for a lower electronic state, with the net spin free. The atoms were held in that search, so it can miss a state that is lower only once they have moved. For the states that count it found none more than 0.03 eV lower.", "With r²SCAN, VASP also relaxed the states that are stable or nearly so in a larger supercell, of 130 atoms whose images lie 12.6 Å apart, and corrected them likewise. That changed their energies by +0.01 eV at +2, −0.09 eV at +1, −0.01 eV at 0, +0.03 eV at −1 and −0.05 eV at −2. DD-RSH-CAM wasn't run in that cell, and its energies at those charges are given the same changes. Any other charge takes the change of the nearest one that was repeated.", "As the Fermi level rises through the gap, the defect's charge goes from +2 to +1, then 0, then −1, then −2. (+2/+1) lies 0.58 eV above the valence-band top and 3.74 eV below the conduction-band bottom. (+1/0) lies 1.36 eV above the valence-band top and 2.96 eV below the conduction-band bottom. (0/−1) lies 3.10 eV above the valence-band top and 1.21 eV below the conduction-band bottom. (−1/−2) lies 3.98 eV above the valence-band top and 0.33 eV below the conduction-band bottom.", "Counting from the valence-band top, the study from r²SCAN's energies, in HSE06's gap of 3.3 eV, has (+2/+1) at 0.84 eV; (+1/0) at 1.11 eV; (0/−1) at 2.69 eV; (−1/−2) at 2.83 eV. That puts (+2/+1) 2.46 eV, (+1/0) 2.20 eV, (0/−1) 0.62 eV and (−1/−2) 0.48 eV below HSE06's conduction-band bottom.", "At a charge of 0, it has 4 O at 2.01 Å, where Ba had 12 O at 2.77 to 2.95 Å (of which 8 O are now 3.33 to 4.21 Å away), and lies 1.5 Å off the site. At a charge of +1, with one unpaired electron and 55% of the atoms' spin on one Pd, it has 4 O at 1.90 to 2.01 Å, where Ba had 12 O at 2.77 to 2.95 Å (of which 8 O are now 3.25 to 4.07 Å away), and lies 1.4 Å off the site. At a charge of −1, with one unpaired electron and 87% of the atoms' spin on one Pd, it has 7 O at 2.19 to 3.09 Å, where Ba had 12 O at 2.77 to 2.95 Å (of which 5 O are now 3.12 to 3.49 Å away), and lies 0.5 Å off the site. At a charge of +2, it has 5 O at 1.86 to 2.09 Å, where Ba had 12 O at 2.77 to 2.95 Å (of which 7 O are now 3.20 to 4.02 Å away), and lies 1.1 Å off the site. At a charge of −2, it has 12 O at 2.69 to 3.19 Å and 4 Ti at 3.08 to 3.17 Å, where Ba had 12 O at 2.77 to 2.95 Å, and lies 0.4 Å off the site.", "The defect's own relaxation in DD-RSH-CAM gained 0.26 eV at +2, 0.10 eV at +1, 0.06 eV at 0, 0.07 eV at −1 and 0.07 eV at −2.", "At a charge of +1 the defect can capture an electron from the conduction-band bottom, which frees 2.96 eV. The atoms then move, by 2.2 amu^½ Å in mass-weighted distance, and give 1.13 eV to phonons, so the emission peaks at 1.83 eV. Of that relaxation, 0.41 eV is the correction for the cell's size, mostly for the ions' polarisation beyond it. The motion and its forces are only those within the cell. By the forces that set off that motion, the phonons' mean energy is 70 meV, and so the Huang–Rhys factor is 16. That makes the band 0.66 eV wide at half its height in the cold, and 0.71 eV at 300 K. The two states' parabolas cross 0.74 eV up, which is the classical barrier to capture without light. Any error in DD-RSH-CAM's gap passes into these energies. Stiff modes rule the phonons' mean energy, so the Huang–Rhys factor is a lower bound. This isn't the light of a transition within Pd's own d or f shells, which wasn't calculated. This hybrid's light, as it's calculated here, wasn't checked against measurement.", "Where Pd has a partly filled d or f shell, its levels are less sure, since its starting structures and spins come from semilocal functionals, and a hybrid too can misplace such a shell."]}, "run_times": ["HSE06 single point, with a search for lower states, in our DFT code, 2 runs (60 atoms): 171 to 219 s each on 8 vCPUs (AMD EPYC, Intel Xeon).", "HSE06 relaxation, with a search for lower states, in our DFT code, 6 runs (60 atoms): 163 to 1,199 s each on 8 vCPUs (AMD EPYC, Intel Xeon).", "HSE06 band edges of the host in our DFT code (5 atoms): 8 s on 16 vCPUs (AMD EPYC).", "HSE06 relaxation of the host's own cell in our DFT code (5 atoms): 14 s on 8 vCPUs (AMD EPYC).", "HSE06 band edges of the host in our DFT code (5 atoms): 40 s on 8 vCPUs (Intel Xeon).", "DD-RSH-CAM single point, with a search for lower states, in our DFT code, 2 runs (60 atoms): 189 to 339 s each on 8 vCPUs (AMD EPYC).", "DD-RSH-CAM relaxation, with a search for lower states, in our DFT code, 6 runs (60 atoms): 299 to 2,368 s each on 8 vCPUs (AMD EPYC, Intel Xeon).", "DD-RSH-CAM band edges of the host in our DFT code (5 atoms): 9 s on 16 vCPUs (AMD EPYC).", "DD-RSH-CAM relaxation of the host's own cell in our DFT code (5 atoms): 21 s on 8 vCPUs (AMD EPYC).", "DD-RSH-CAM band edges of the host in our DFT code (5 atoms): 21 s on 8 vCPUs (AMD EPYC).", "HSE06 single point of a reference in our DFT code, 2 runs (1 atoms): 19 to 21 s each on 8 vCPUs (AMD EPYC).", "r²SCAN single point, with a search for lower states, in our DFT code, 6 runs (60 atoms): 29 to 88 s each on 8 vCPUs (AMD EPYC).", "r²SCAN single point of a reference in our DFT code, 2 runs (1 atoms): 2 to 3 s each on 8 vCPUs (AMD EPYC).", "G₀W₀ of the host in our DFT code (5 atoms): 9 s on 16 vCPUs (AMD EPYC).", "G₀W₀ of a doped supercell in our DFT code, 3 runs (60 atoms): 62 to 121 s each on 16 vCPUs (AMD EPYC, Intel Xeon)."]}